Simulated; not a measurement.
{"formula": "Zn4MnOS4", "space_group": "Cm", "property": "electric field gradients and quadrupole couplings", "method": {"name": "r²SCAN", "program": "dft", "known_error": "In our tests on 74 crystals, none a known magnet or with a U, 83 quadrupole couplings lay typically 10% from the measured ones, but small ones can be far off, and in four salts with nearly degenerate d orbitals Fe's Mössbauer splittings were mostly 1.6 to 3 times too large."}, "notes": ["The gradients are for atoms at rest. Vzz is the tensor's principal value of largest size. A coupling is the size of eQVzz/h, for the isotope's tabulated quadrupole moment Q (Stone, IAEA, INDC(NDS)-0833, 2021). A site's number counts its element's sites in the structure's order.", "The gradients are those of the magnetic state, whose order, uneven filling of the orbitals or slight distortion can give a site a gradient or an asymmetry that the structure's symmetry forbids. Where it makes a site's atoms differ, the largest is given. An NQR line leaves out the hyperfine field of that order, which would split it.", "The remaining notes are on the crystal's structure and ground state.", "r²SCAN can choose the wrong magnetic order, or give one to a crystal that really has none."], "caution": "Some of these results are doubtful; see the notes after them.", "values": {"sites": {"Zn1": {"Vzz_1e21_V_per_m2": -1.55, "asymmetry": 0.29, "isotope": "67Zn", "quadrupole_coupling_size_MHz": 4.58, "highest_NQR_line_MHz": 1.35}, "Zn2": {"Vzz_1e21_V_per_m2": -2.37, "asymmetry": 0.46, "isotope": "67Zn", "quadrupole_coupling_size_MHz": 7.0, "highest_NQR_line_MHz": 2.02}, "Zn3": {"Vzz_1e21_V_per_m2": 2.79, "asymmetry": 0.99, "isotope": "67Zn", "quadrupole_coupling_size_MHz": 8.22, "highest_NQR_line_MHz": 2.18}, "Zn4": {"Vzz_1e21_V_per_m2": 2.14, "asymmetry": 0.43, "isotope": "67Zn", "quadrupole_coupling_size_MHz": 6.3, "highest_NQR_line_MHz": 1.83}, "Mn": {"Vzz_1e21_V_per_m2": -1.62, "asymmetry": 0.31, "Vzz_axis": "at 54° to its shortest bond (to S)", "isotope": "55Mn", "quadrupole_coupling_size_MHz": 12.9, "highest_NQR_line_MHz": 3.8}, "O": {"Vzz_1e21_V_per_m2": -3.47, "asymmetry": 0.52, "isotope": "17O", "quadrupole_coupling_size_MHz": 2.15, "highest_NQR_line_MHz": 0.616}, "S1": {"Vzz_1e21_V_per_m2": 3.44, "asymmetry": 0.92, "isotope": "33S", "quadrupole_coupling_size_MHz": 5.76, "highest_NQR_line_MHz": 3.26}, "S2": {"Vzz_1e21_V_per_m2": -3.48, "asymmetry": 0.71, "isotope": "33S", "quadrupole_coupling_size_MHz": 5.84, "highest_NQR_line_MHz": 3.16}, "S3": {"Vzz_1e21_V_per_m2": 2.77, "asymmetry": 0.79, "isotope": "33S", "quadrupole_coupling_size_MHz": 4.65, "highest_NQR_line_MHz": 2.55}, "S4": {"Vzz_1e21_V_per_m2": -1.67, "asymmetry": 0.78, "isotope": "33S", "quadrupole_coupling_size_MHz": 2.8, "highest_NQR_line_MHz": 1.54}}}, "structure": {"cell": {"a": 12.325, "b": 3.707, "c": 9.156, "beta": 120.44}, "sites": [["Zn", "2a", 0, 0, 0], ["Zn", "2a", 0.1848, 0, 0.752], ["Zn", "2a", 0.372, 0, 0.5915], ["Zn", "2a", 0.6198, 0, 0.4305], ["Mn", "2a", 0.805, 0, 0.1882], ["O", "2a", 0.1954, 0, 0.5416], ["S", "2a", 0.4103, 0, 0.3638], ["S", "2a", 0.6026, 0, 0.1642], ["S", "2a", 0.7879, 0, 0.9163], ["S", "2a", 0.989, 0, 0.7397]], "relaxed_in": "r²SCAN", "starting_structure": "a calculated one, made by putting other elements into a structure from the Materials Project or the Crystallography Open Database and relaxing it with the learned potential PET-OMat"}, "ground_state": {"method": "r²SCAN", "program": "dft", "energy_above_hull_meV_per_atom": 91, "magnetic_order": "antiferromagnetic"}, "notes_on_the_results": {"notes": ["By Löwdin's projections, Mn's d orbitals hold 5.38 electrons, and dxy + dx²−y² − (dxz + dyz)/2 − dz² is −0.02, with z along the axis of Vzz. These counts move charge from anions to cations, so they compare only between sites with like neighbours, and to about 0.03 electron. A positive imbalance makes Vzz more positive, but uneven p orbitals, which aren't counted, often outweigh it.", "Where the asymmetry is near 1, Vzz's sign and axis say little.", "The remaining notes are on the crystal's structure and ground state.", "Without a U, the gap in r²SCAN of a compound with moments on an open d shell can be several times too narrow."]}, "run_times": {"this_property": ["r²SCAN single point with electric field gradients (20 atoms, 120 k-points, spin-polarised): 59 s on 16 vCPUs (AMD EPYC).", "r²SCAN single point (20 atoms, 120 k-points, spin-polarised): 1.8 min on 16 vCPUs (AMD EPYC).", "Together these used 44 vCPU-minutes."]}}